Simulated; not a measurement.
{"formula": "YMg3Zn8", "space_group": "P3m1", "property": "orbital make-up of the electronic states", "method": {"name": "r²SCAN, with Löwdin's projections of the states", "program": "our DFT code", "known_error": "In our tests on 61 crystals, our DFT code and VASP agreed within 0.05 eV on a centre and 1 point on a share nine times in ten, but another choice of orbitals often changes a share by 10 to 60% of itself, and typically moves a centre by 0.1 eV, or by 0.3 for an early metal's d and 0.7 for a metal's p."}, "notes": ["Our DFT code projects the states on free atoms' orbitals, made orthogonal by Löwdin's method, and our own script averages over energy, so counts and shares are approximate.", "A shell's centre is the mean energy of the middle 80% of its filled states, over all its element's atoms, and its marks are the means around their 10% and 90% points. Its count includes its share of the bonds, so a formally empty shell has one too.", "In our tests against measurement (in arXiv:1505.05245 and arXiv:2007.11150), r²SCAN put the d states of Zn and Cd 1.6 to 3.2 eV too high.", "Energies are from the Fermi level, and states are counted down to −17 eV. A shell may have gaps between its marks, so its centre is a mean and needn't be a level. Weight in a distant band can pull a mark far out, and the centre too.", "Densities of states are of both spins, and are converged to about 5%, except beside narrow peaks and in dips. Those at the Fermi level are averaged over about 0.1 eV, so beside a steep edge they take in its tail.", "The d shell of Y is wide enough to take in part of the neighbours' states, so its weight in the filled states and at the Fermi level can be too high."], "caution": "Some of these results are doubtful; see the notes after them.", "structure": {"cell": {"a": 5.199, "c": 8.613}, "sites": [["Y", "1a", 0, 0, 0], ["Mg", "1a", 0, 0, 0.3768], ["Mg", "1b", "1/3", "2/3", 0.4975], ["Mg", "1b", "1/3", "2/3", 0.8621], ["Zn", "1c", "2/3", "1/3", 0.4449], ["Zn", "1c", "2/3", "1/3", 0.9391], ["Zn", "3d", 0.4979, 0.5021, 0.1962], ["Zn", "3d", 0.8364, 0.1636, 0.6843]], "relaxed_in": "r²SCAN", "starting_structure": "a calculated one from the Alexandria database"}, "values": {"filled_shells": {"Y 4d": {"electrons_per_atom": 3.1, "centre_eV": -2.17, "lower_mark_eV": -6.3, "upper_mark_eV": -0.3}, "Zn 3d": {"electrons_per_atom": 10.0, "centre_eV": -7.72, "lower_mark_eV": -8.3, "upper_mark_eV": -7.2}}, "states_at_the_fermi_level_per_eV_per_atom": 0.32, "mean_states_per_eV_per_atom_in_ranges_from_the_fermi_level": {"−1.5 to 0 eV": 0.34, "−0.3 to 0 eV": 0.35, "0 to 0.3 eV": 0.29, "0 to 1.5 eV": 0.33}, "shares_at_the_fermi_level_percent": {"Y 4d": 28, "Zn 3d": 2, "the rest": 70}, "states_at_the_fermi_level_per_eV_per_atom_of_its_element": {"Y 4d": 1.06, "Zn 3d": 0.009}}, "ground_state": {"method": "r²SCAN", "program": "our DFT code", "energy_above_hull_meV_per_atom": 16, "magnetic_order": "none"}, "notes_on_the_results": {"notes": ["Within 1.5 eV of the Fermi level the density of states, per eV and atom and averaged over about 0.1 eV, is highest (0.43) at −1.45 eV. Within 1.5 eV of the Fermi level it is lowest (0.24) at +0.40 eV.", "The rest of the states lies in shells that aren't named, such as most elements' outer s, or in no orbital, as between the atoms. At the Fermi level it is so large that the named shells are a poor description. Most metals' empty p shells aren't projected on, so their neighbours' counts and shares take in part of that weight."]}, "run_times": {"this_property": ["Our DFT code, r²SCAN single point with density of states (12 atoms, 256 k-points, 1,800-point k-mesh for the density of states): 30 s on 16 vCPUs (AMD EPYC)."]}}